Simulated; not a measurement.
{"formula": "TiNbFe4", "space_group": "P-3m1", "property": "relaxed structure and formation energy", "method": {"name": "r²SCAN", "program": "dft", "known_error": "On magnetic metals in our tests, it missed measured formation enthalpies by 0.08 eV per atom and volumes by 2% on average. Its competing phases and elements may have used any of our builds. Put on one zero, their energies agreed within 0.13 meV per atom in nine of ten, but about one magnetic run in fifty ended in another state."}, "notes": ["A learned potential took the relaxation's first steps, and DFT finished it. No distortion of lower symmetry was looked for, except any that an order of spins or orbitals brings, so the crystal may be unstable against one.", "The hull is built from a list of measured and predicted phases of these elements, in the same method. Most of those were relaxed by a learned potential and then loosely by DFT, which in a few left the potential's cell as it was.", "In our tests the cohesive energies of 22 transition metals missed by 0.4 eV per atom on average, and a compound carries its elements' errors in proportion.", "The states at the Fermi level are averaged over about 0.1 eV.", "A label such as Fe1 counts that element's sites, in the structure's order.", "The formation energy is relative to ω-Ti (lower in r²SCAN than its usual form), bcc Nb and ferromagnetic bcc Fe.", "The relaxed crystal is itself among the listed phases, one from the Materials Project.", "r²SCAN puts the magnetic metals Cr, Fe and Co too low in energy beside many of their compounds, so one that has been made can seem unstable, most of all where that element is among its competing phases. In our tests, the formation energies of CoSb, Co₂P, Zr₂Co, HfCo₂, FeGe, FeSi and Cr₃Si lay about 0.1 to 0.2 eV per atom above measured ones, but those of Pt's alloys with Cr or Fe (CrPt₃, FePt, FePt₃ and Fe₃Pt) lay about as far below.", "A non-collinear magnetic order, of which none was calculated, may be lower.", "r²SCAN can give a metal moments that are too large, or that the real one lacks, and can choose the wrong order."], "structure": {"cell": {"a": 4.86, "c": 7.936}, "sites": [["Ti", "2d", "1/3", "2/3", 0.0579], ["Nb", "2d", "1/3", "2/3", 0.4394], ["Fe", "1a", 0, 0, 0], ["Fe", "1b", 0, 0, 0.5], ["Fe", "6i", 0.1686, 0.8314, 0.7523]], "relaxed_in": "r²SCAN", "before_relaxation": {"source": "a calculated one from the Materials Project", "space_group": "P-3m1", "cell": {"a": 4.736, "c": 7.845}, "sites": [["Ti", "2d", "1/3", "2/3", 0.0613], ["Nb", "2d", "1/3", "2/3", 0.429], ["Fe", "1a", 0, 0, 0], ["Fe", "1b", 0, 0, 0.5], ["Fe", "6i", 0.1703, 0.8297, 0.7528]]}}, "values": {"formation_energy_eV_per_atom": -0.114, "energy_above_hull_meV_per_atom": 9, "cohesive_energy_eV_per_atom": 5.08, "band_gap_eV": 0.0, "states_at_fermi_level_per_eV_per_atom": 0.76, "unenhanced_sommerfeld_coefficient_mJ_per_K2_per_mol_of_atoms": 1.79, "density_g_per_cm3": 7.45, "volume_Å3_per_atom": 13.53, "magnetic_order": "ferrimagnetic", "kind_of_order_is_decided_in_this_method": true, "net_moment_μB_per_formula_unit": 7.98, "dimensions_of_bonding": 3, "is_polar": false, "nearest_neighbours_Å": {"Fe–Fe": 2.4, "Ti–Fe": 2.79, "Nb–Fe": 2.84}, "neighbours": {"Ti": "12 Fe (3 at 2.79, 3 at 2.84 and 6 at 2.86 Å), 3 Ti at 2.95 Å and 1 Nb at 3.03 Å", "Nb": "12 Fe (3 at 2.84, 3 at 2.85 and 6 at 2.87 Å), 3 Nb at 2.97 Å and 1 Ti at 3.03 Å", "Fe1": "6 Fe at 2.42 Å and 6 Ti at 2.84 Å [icosahedron]", "Fe2": "6 Fe at 2.45 Å and 6 Nb at 2.85 Å [icosahedron]", "Fe3": "6 Fe at 2.40 to 2.46 Å, 3 Ti (1 at 2.79 and 2 at 2.86 Å) and 3 Nb (1 at 2.84 and 2 at 2.87 Å) [icosahedron]"}, "lowest_mixture_of_other_formulas": [{"formula": "TiFe2", "space_group": "Fd-3m", "share_of_atoms": 0.5, "formation_energy_eV_per_atom": -0.218, "structure_is_by_analogy": true}, {"formula": "Nb6Fe7", "space_group": "R-3m", "share_of_atoms": 0.283, "formation_energy_eV_per_atom": -0.033, "structure_is_from": "the Materials Project"}, {"formula": "NbFe5", "space_group": "F-43m", "share_of_atoms": 0.217, "formation_energy_eV_per_atom": -0.019, "structure_is_from": "Alexandria"}], "energy_above_that_mixture_meV_per_atom": 9}, "notes_on_the_results": {"notes": ["The TiFe₂ in the mixture lies 7 meV per atom below a measured form, which is in space group P6_3/mmc (COD 1539904).", "Another structure of this formula, one from Alexandria in space group F-43m, lies 6 meV per atom above the crystal."]}, "run_times": {"relaxation_and_ground_state": ["The learned potential PET-OMat, first guess at the structure, which DFT may not use (12 atoms): 17 s on 4 vCPUs (AMD EPYC).", "r²SCAN single point, 20 runs (spin-polarised): from 19 s (12 atoms, 75 k-points) to 8.9 min (24 atoms, 144 k-points, light settings) on 4 vCPUs, summing to 39 min.", "r²SCAN single point, 37 runs (12 atoms, 243 k-points, spin-polarised, light settings): 37 s to 22 min each on 16 vCPUs, summing to 2.4 h.", "r²SCAN single point, 4 runs (12 atoms, 243 k-points, spin-polarised, light settings): 75 s to 3.5 min each on one H100 GPU, summing to 10 min.", "r²SCAN relaxation (12 atoms, 288 k-points, spin-polarised, 6 steps): 13 s on 16 vCPUs (AMD EPYC).", "r²SCAN relaxation (12 atoms, 288 k-points, spin-polarised, 7 steps): 64 s on 4 vCPUs (Intel Xeon 6975P-C).", "r²SCAN single point, 16 runs (12 atoms): from 6 s (243 k-points, light settings) to 5.0 min (243 k-points, spin-polarised, light settings) on 4 vCPUs, summing to 18 min.", "r²SCAN single point, 8 runs (12 atoms, spin-polarised): from 13 s to 36 s (both of those: 243 k-points, light settings) on 16 vCPUs, summing to 3.0 min.", "r²SCAN single point, with its SCF unconverged, 5 runs (12 atoms, 243 k-points, spin-polarised, light settings): 8.9 to 21 min each on 4 vCPUs, summing to 68 min.", "r²SCAN single point with band energies (12 atoms, 700 k-points, bands at 190 k-points, spin-polarised): 19 s on 16 vCPUs (AMD EPYC).", "Together these used 48 vCPU-hours and 10 min of an H100."]}}